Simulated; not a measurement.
{"formula": "LaAuSn", "space_group": "F-43m", "property": "relaxed structure and formation energy", "method": {"name": "r²SCAN", "program": "our DFT code", "known_error": "On alloys and other crystals with few anions or none in our tests, it missed measured formation enthalpies by 0.05 eV per atom and volumes by 1.5% on average. Its competing phases and elements may have used one too. Put on one zero, their energies agreed within 0.13 meV per atom in nine of ten, but about one magnetic run in fifty ended in another state."}, "notes": ["A learned potential took the relaxation's first steps, and DFT finished it. No distortion of lower symmetry was looked for, except any that an order of spins or orbitals brings, so the crystal may be unstable against one.", "The values with spin–orbit coupling rest on a further run, with no atom moved. All the others leave it out. In our tests on six compounds, our DFT code and VASP differed by 0.01 eV per atom on average in the coupling's effect on the formation energy.", "The hull is built from a list of measured and predicted phases of these elements, in the same method. Most of those were relaxed by a learned potential and then loosely by DFT, which in a few left the potential's cell as it was.", "In our tests the cohesive energies of 22 transition metals missed by 0.4 eV per atom on average, and a compound carries its elements' errors in proportion.", "The formation energy is relative to double hcp La, fcc Au and grey Sn.", "Its two gaps alone don't show whether spin–orbit coupling has inverted the bands.", "In an intermetallic compound, boride, carbide or silicide of a transition metal, the gap in r²SCAN can be too wide as well as too narrow.", "With spin–orbit coupling a gap in r²SCAN is usually too narrow, unless the bands are inverted, so it needn't be nearer the real one than the gap without."], "caution": "Some of these results are doubtful; see the notes after them.", "values": {"formation_energy_eV_per_atom": -0.953, "energy_above_hull_meV_per_atom": 0, "cohesive_energy_eV_per_atom": 4.49, "band_gap_eV": 0.26, "gap_is_direct": false, "least_direct_gap_eV": 0.36, "density_g_per_cm3": 8.93, "volume_Å3_per_atom": 28.19, "magnetic_order": "none", "formation_energy_with_spin_orbit_eV_per_atom": -0.971, "band_gap_with_spin_orbit_eV": 0.11, "least_direct_gap_with_spin_orbit_eV": 0.18, "dimensions_of_bonding": 3, "is_polar": false, "nearest_neighbours_Å": {"Au–Sn": 3.02, "La–Au": 3.02}, "neighbours": {"La": "4 Au at 3.02 Å and 6 Sn at 3.48 Å", "Au": "4 La at 3.02 Å and 4 Sn at 3.02 Å", "Sn": "4 Au at 3.02 Å and 6 La at 3.48 Å"}, "lowest_mixture_of_other_formulas": [{"formula": "La3Au4Sn2", "space_group": "C2/m", "share_of_atoms": 0.562, "formation_energy_eV_per_atom": -0.916, "structure_is_from": "Alexandria"}, {"formula": "La3Au4Sn4", "space_group": "Immm", "share_of_atoms": 0.229, "formation_energy_eV_per_atom": -0.812, "structure_is_by_analogy": true}, {"formula": "La2Sn3", "space_group": "P-1", "share_of_atoms": 0.208, "formation_energy_eV_per_atom": -0.837, "structure_is_from": "the Materials Project"}], "energy_above_that_mixture_meV_per_atom": -77}, "structure": {"cell": {"a": 6.967}, "sites": [["La", "4a", 0, 0, 0], ["Au", "4c", 0.25, 0.25, 0.25], ["Sn", "4b", 0.5, 0.5, 0.5]], "relaxed_in": "r²SCAN", "before_relaxation": {"source": "a calculated one from the Open Quantum Materials Database", "space_group": "F-43m", "cell": {"a": 6.987}, "sites": [["La", "4a", 0, 0, 0], ["Au", "4c", 0.25, 0.25, 0.25], ["Sn", "4b", 0.5, 0.5, 0.5]]}}, "notes_on_the_results": {"notes": ["With a gap as narrow as this crystal's, r²SCAN can put the wrong valley lowest, as it does in Ge.", "Another structure of this formula, one from the Materials Project in space group P6_3mc, lies 3 meV per atom below the crystal, which counts as a tie, and its volume is about 6% smaller.", "The relaxed crystal is itself among the listed phases, one built by analogy with a form of SmAuSn.", "No moments survive from a start with parallel spins.", "The band gap is indirect, from Γ to a point near k = (0.79, 0, 0). The least direct gap lies at Γ. Here k is in the reciprocal axes of the conventional cell."]}, "run_times": {"relaxation_and_ground_state": ["The learned potential PET-MAD, first guess at the structure, which DFT may not use (3 atoms): 10 s on 4 vCPUs (AMD EPYC).", "Our DFT code, r²SCAN single point, 6 runs (3 atoms): from 4 s (5×5×5 k-mesh, light settings) to 8 s (432 k-points) on 4 vCPUs (AMD EPYC), summing to 36 s.", "Our DFT code, r²SCAN relaxation (3 atoms, 6×6×6 k-mesh, 2 steps): 7 s on 4 vCPUs (AMD EPYC).", "Our DFT code, r²SCAN single point with band energies, 3 runs (3 atoms, 7×7×7 k-mesh): from 5 s (bands at 8 k-points) to 6 s (bands at 69 k-points) on 4 vCPUs (AMD EPYC), summing to 16 s.", "Our DFT code, r²SCAN+SOC single point with band energies, 2 runs (3 atoms, 5×5×5 k-mesh): 9 s (bands at 8 k-points) and 9 s (with a search for the band edges over many further k-points) on 4 vCPUs (AMD EPYC).", "Together these used 5.8 vCPU-minutes."]}}